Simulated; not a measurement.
{"formula": "Fr2YAgF6", "space_group": "Fm-3m", "property": "spin–orbit splittings at the band edges", "method": {"name": "r²SCAN with spin–orbit coupling", "program": "dft", "known_error": "In our tests on 11 semiconductors with no atom heavier than tellurium, r²SCAN's split-off energies were typically 5% under the measured ones (in Carrier and Wei, arXiv:cond-mat/0403409), while its gaps are usually too narrow, and its spin splittings have had only one test against measurement (Sakano et al., arXiv:1205.3005)."}, "notes": ["The bands, and so the gap, were made self-consistent with spin–orbit coupling, with no atom moved.", "The crystal has an inversion, which with time reversal keeps every level twofold, so no band's spins are split.", "The remaining notes are on the crystal's structure and ground state.", "Nearly all the compounds of Fr from which the hull is built are copies of like elements' compounds, so a missing competing phase is likelier than usual.", "r²SCAN puts Cu's and Ag's filled d levels too high, so such a compound's gap is typically 1 to 2 eV too narrow, and can close."], "structure": {"cell": {"a": 9.294}, "sites": [["Fr", "8c", 0.25, 0.25, 0.25], ["Ag", "4a", 0, 0, 0], ["Y", "4b", 0.5, 0.5, 0.5], ["F", "24e", 0.2662, 0, 0]], "relaxed_in": "r²SCAN", "starting_structure": "a guess, made by putting other elements into another crystal's structure, with its cell estimated from like compounds, by learned potentials and a fit to DFT's volumes"}, "values": {"r²SCAN_gap_without_the_coupling_eV": 3.76, "r²SCAN_gap_with_the_coupling_eV": 3.7, "valence_top_at": "L", "conduction_bottom_at": "Γ", "valence_spin_splitting_meV": 0, "valence_spin_splitting_coefficient_α_eV_Å": 0, "conduction_spin_splitting_meV": 0, "conduction_spin_splitting_coefficient_α_eV_Å": 0}, "ground_state": {"method": "r²SCAN", "program": "dft", "energy_above_hull_meV_per_atom": 0, "magnetic_order": "none"}, "notes_on_the_results": {"notes": ["Without the coupling, neither edge is a threefold level that lies clear of the other bands, so no split-off energy is given."]}, "run_times": {"this_property": ["r²SCAN+SOC single point with band energies (10 atoms, 4×4×4 k-mesh, with a search for the band edges over many further k-points): 67 s on 16 vCPUs (Intel Xeon)."]}}